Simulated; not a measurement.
{"formula": "Al7BN8", "space_group": "Cm", "property": "point defect", "of": {"defect": "Si on Al's site", "site": ["Al", "2a", 0.5158, 0, 0.004]}, "method": {"name": "r²SCAN supercell at one k-point, searched from several starting structures in PBEsol, corrected for its size, and set against HSE06's band edges, with the energies of the states that are stable or nearly so from a larger supercell of 240 atoms", "program": "VASP 6.6.1, with our DFT code for the band edges and the permittivity, and pydefect 0.10.1 for the correction", "known_error": "Twenty donors' levels were 0.15 eV from measured ones on average, but the seven deeper than 0.1 eV were 0.4 off and the worst 1.4; formation energies were 0.5 eV off for Schottky and Frenkel pairs, nearly all in halides, and a like calculation of neutral oxygen vacancies was 0.8 eV off; those tests had no larger supercell."}, "notes": ["Only the nearest neighbours are listed, so longer bonds may be left out. An element's sites are numbered in the order in which the structure lists them. HSE06 often makes so wide a gap too narrow, by a few tenths of an eV or, in the widest, by over 2 eV, so levels may lie further from one edge or both than is given, and one just inside the true gap may be missed. The edges' error also passes into the formation energies of charged states, and of those with a shallow or localised carrier.", "The remaining notes are on the crystal's structure and ground state.", "The gap in r²SCAN is typically 20 to 30% too narrow, by our tests."], "caution": "Some of these results are doubtful; see the notes after them.", "values": {"host_band_gap_eV": 5.09, "stable_charges": null, "transition_levels": [{"charges": "+1/0", "above_valence_band_eV": null, "below_conduction_band_eV": null}], "formation_energy_with_fermi_level_at_valence_band_top_eV": {"+1": -3.19, "0": null}, "formation_energy_with_fermi_level_in_mid_gap_eV": -0.65, "growth_for_these_energies": {"favours_the_defect": "most", "chemical_potentials_from_elements_at_0_K_eV": {"Si": 0.0, "Al": -1.02}, "in_equilibrium_with": ["the phases into which the crystal would decompose, in its place", "elemental Si", "solid BN from the Materials Project", "solid Si₃N₄ from the Materials Project"]}}, "structure": {"cell": {"a": 9.765, "b": 6.091, "c": 7.182, "beta": 132.7}, "sites": [["Al", "2a", 0, 0, 0], ["Al", "2a", 0.0951, 0, 0.6771], ["Al", "2a", 0.5158, 0, 0.004], ["Al", "4b", 0.2637, 0.2519, 0.5113], ["Al", "4b", 0.3422, 0.2446, 0.1726], ["B", "2a", 0.5887, 0, 0.6741], ["N", "2a", 0.3235, 0, 0.0039], ["N", "2a", 0.4203, 0, 0.6709], ["N", "2a", 0.7938, 0, 0.9766], ["N", "2a", 0.9055, 0, 0.6749], ["N", "4b", 0.0727, 0.2707, 0.5221], ["N", "4b", 0.1504, 0.2458, 0.1743]], "relaxed_in": "r²SCAN", "starting_structure": "an ordered model of a disordered alloy, made by putting other elements into a structure from the Materials Project or the Crystallography Open Database and relaxing it with the learned potential PET-OMat"}, "ground_state": {"method": "r²SCAN", "program": "our DFT code", "energy_above_hull_meV_per_atom": 136, "magnetic_order": "none"}, "notes_on_the_results": {"notes": ["Charges from +1 to −1 were calculated, in a supercell of 96 atoms whose images lie 9.8 Å apart. There, at one mean-value k-point, away from Γ, VASP relaxed 37 defect structures with PBEsol, and then, with r²SCAN, the best at each charge that the defect held. A relaxation stops, often at its first step in the second functional, once it is predicted to gain under 4 meV more in the first or 8 meV in the second, and that gain is counted. One that runs out of steps may have up to 50 meV left. The size correction (after Kumagai and Oba) uses a static permittivity of 8.9 to 9.6 by axis. Each of three sites of Al had its own search through the charges. The numbers here are for the site Al3, on which the defect costs least in PBEsol at a charge of +1. Of the five sites that Al has, only three were calculated.", "Aligned by the mean electrostatic potential, HSE06's valence-band top lies 0.67 eV below r²SCAN's, and its conduction-band bottom 0.06 eV above r²SCAN's, whose gap is 4.35 eV with the supercell's settings. Unless it is said below, a deep level stays put while those edges move, so its depth changes by that edge's shift.", "With r²SCAN, VASP also relaxed the states that are stable or nearly so in a larger supercell, of 240 atoms whose images lie 14.4 Å apart, and corrected them likewise. That changed their energies by −0.01 eV at +1 and +0.07 eV at −1. The results include those changes, while the structures and any other state's energy are the first cell's. Counting from the valence-band top, the first cell alone gave (+1/−1) unsettled at 4.58 eV.", "The level (+1/0) isn't settled: at a charge of 0, the search for a trapped electron found only one that has at most a quarter of its orbital on any one atom, and whose depth this method can't give. Such a carrier can still be a small polaron that one atom shares with its neighbours. By r²SCAN or r²SCAN+rVV10, with the self-interaction taken out, most that we examined had over two thirds of their orbital on seven atoms.", "At a charge of +1, it has 4 N at 1.75 to 1.78 Å, where Al had 4 N at 1.85 to 1.89 Å. At a charge of −1, it has 4 N at 1.73 to 1.78 Å, where Al had 4 N at 1.85 to 1.89 Å.", "These energies put the crystal 136 meV per atom above its competing phases of other formulas, so it is taken as level with them, which narrows the chemical potentials' range or fixes them.", "The levels on the other sites are only for information, and are from r²SCAN's energies in the first supercell, counted from HSE06's valence-band top. On Al4 it costs 0.02 eV less in mid-gap, and has (+1/0) at 4.33 eV; (0/−1) at 4.96 eV. On Al5 it costs 0.06 eV more in mid-gap, and has (+1/−1) unsettled at 4.61 eV. So a lower state on another site may have been missed.", "These further numbers aren't settled. A state at a charge of 0 isn't counted, since a carrier might trap itself more deeply. If it is counted, then by r²SCAN's own states, at +1, 0 and −1, the metastable (+1/0) lies 0.45 eV below the conduction-band bottom. At a charge of 0 the search for a trapped electron found one that is bound by 0.76 eV, but only 16% of it lies on its leading atom. The distortion that traps the electron costs 1.39 eV, so that its light would peak at 2.93 eV.", "At a charge of −1, but for the move of the conduction-band bottom to HSE06's, electrons are bound hardly more deeply than in the perfect crystal, if at all, and may lie on the host. So that charge isn't counted. Whether a charge more negative than 0 is stable isn't known, since that turns on an energy that this method can't give.", "These numbers aren't settled, and are only for information. The charges that came out stable are +1 and −1. With the Fermi level at the valence-band top, the formation energy came out at 1.83 eV or less at a charge of 0 and 6.04 eV at −1. A bound isn't a run's energy, but that of the next charge with a weakly bound carrier added. Counted from the valence-band top, the runs put the level (+1/−1) at 4.62 eV.", "N₂ is taken as no richer than at 1000 K and 1 bar, and all else is at 0 K. With the Fermi level less than 3.19 eV above the valence-band top its energy is below zero, so it would form until it had pushed the Fermi level back. No growth is in equilibrium with so unstable a crystal. Its own atoms' chemical potentials are on average 0.14 eV higher than those that are used, and one element's may be several times that, which would shift the formation energies, but not the levels."]}, "run_times": {"this_property": ["Our DFT code, r²SCAN single point (16 atoms, 4×4×4 k-mesh): 10 s on 4 vCPUs (AMD EPYC).", "Our DFT code, HSE06 single point (16 atoms, 32 k-points): 18 s on 16 vCPUs (AMD EPYC).", "Our DFT code, r²SCAN single point with band energies (16 atoms, 108 k-points, bands at 4 k-points): 11 s on 4 vCPUs (AMD EPYC).", "Our DFT code, r²SCAN DFPT Γ-point phonons, permittivity and Born charges with their ground state (16 atoms, 4×4×4 k-mesh, further k-points of its own for the field's response): 24 s on 16 vCPUs (AMD EPYC).", "pydefect, finite-size charge corrections, 58 runs: 2 to 5 s each on 4 vCPUs, summing to 2.6 min.", "Its runs, timed or not, include those on the perfect crystal, and any on an element, but not those behind its hull of competing phases."]}}